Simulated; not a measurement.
{"formula": "Ag2CdSiTe2Se2", "space_group": "C2", "property": "point defect", "of": {"defect": "Fe on Cd's site"}, "method": {"name": "DD-RSH-CAM supercell at one k-point, with the atoms held where r²SCAN+rVV10 left them after a search in PBEsol, and corrected for its size", "program": "VASP 6.6.1, with our DFT code for the band gap and the permittivities, and pydefect 0.10.1 for the correction", "known_error": "Only four levels of V to Ni in semiconductors were checked, which were 0.5 eV from measured ones on average and up to 1.2."}, "notes": ["Charges from +2 to −2 were calculated, in a supercell of 48 atoms whose images lie 11.4 Å apart. There, at one mean-value k-point, away from Γ, VASP relaxed 25 defect structures with PBEsol, and then, with r²SCAN+rVV10, the best at each charge that the defect held. A relaxation stops, often at its first step in the second functional, once it is predicted to gain under 4 meV more in the first or 8 meV in the second, and that gain is counted. One that runs out of steps may have up to 50 meV left. The size correction (after Kumagai and Oba) uses a static permittivity of 10.2 to 11.5 by axis.", "Where Fe has a partly filled d or f shell, its levels are less sure, since its structures and spins come from semilocal functionals, and a hybrid too can misplace such a shell.", "An electron that might trap itself beside it wasn't sought. Only the nearest neighbours are listed, so longer bonds may be left out.", "The remaining notes are on the crystal's structure and ground state.", "r²SCAN+rVV10 puts Cu's and Ag's filled d levels too high, so such a compound's gap is typically 0.6 to 1.1 eV too narrow, and can close.", "With spin–orbit coupling a gap in r²SCAN+rVV10 is usually too narrow, so it needn't be nearer the real one than the gap without."], "caution": "Some of these results are doubtful; see the notes after them.", "structure": {"cell": {"a": 13.541, "b": 6.044, "c": 6.004, "beta": 114.75}, "sites": [["Ag", "4c", 0.2487, 0, 0.2842], ["Cd", "2a", 0, 0.533, 0], ["Si", "2b", 0, 0.051, 0.5], ["Te", "4c", 0.1277, 0.8039, 0.8387], ["Se", "4c", 0.1102, 0.253, 0.3738]], "relaxed_in": "r²SCAN+rVV10", "starting_structure": "a calculated one from the Open Quantum Materials Database"}, "values": {"host_band_gap_eV": 1.6, "stable_charges": [0], "transition_levels": []}, "ground_state": {"method": "r²SCAN+rVV10", "program": "our DFT code", "energy_above_hull_meV_per_atom": 60, "magnetic_order": "none"}, "notes_on_the_results": {"notes": ["VASP then ran DD-RSH-CAM on three of the defect's structures and on the perfect cell, with the atoms held. Those are the states that were stable in r²SCAN or might become so, with any other spin that lay lowest in PBEsol but that neither of the two could hold, and the hybrid hasn't tested any other charge. The valence-band top is the perfect cell's highest level, moved by r²SCAN's step from its k-point to the true top, and the gap of 1.6 eV is DD-RSH-CAM's by our DFT code. These values leave out spin–orbit coupling, which narrows the ground state's gap by 0.11 eV. DD-RSH-CAM's share of exact exchange falls from 100% at short range to 12% at long range, which is the inverse of the crystal's electronic permittivity, and is half way between at 0.4 Å.", "The defect is neutral at every Fermi level, with no level found in the gap. No positive state was found to be stable in the gap (though the crossing (+1/0) lies only 0.16 eV inside the valence band). No negative state was found to be stable in the gap.", "Counting from the valence-band top, the study from r²SCAN+rVV10's energies, in HSE06's gap of 1.3 eV, has (+1/0) at 0.16 eV. That puts (+1/0) 1.17 eV below HSE06's conduction-band bottom.", "At a charge of 0, with four unpaired electrons and 98% of the atoms' spin on one Fe, it has 2 Se at 2.48 Å and 2 Te at 2.67 Å, where Cd had 2 Se at 2.71 Å and 2 Te at 2.83 Å.", "In DD-RSH-CAM some of the charge is in a band at a charge of −1, so that state is left out.", "At a charge of +1, DD-RSH-CAM leaves a force of 0.9 eV/Å, net of any in the perfect cell, on an atom of a localised state that misses being stable by 0.16 eV, so that state might gain up to some tenths of an eV by relaxing."]}, "run_times": {"this_property": ["Our DFT code, r²SCAN DFPT permittivity and Born charges with their ground state (8 atoms, 96 k-points, 320-point k-mesh for the density and further k-points of its own for the field's response): 3.1 min on 4 vCPUs (AMD EPYC 9R05).", "Our DFT code, RPA@r²SCAN dielectric matrix at one q-point with its ground state (8 atoms, 4 k-points, 931 empty bands, 150 eV screening cutoff): 25 s on 16 vCPUs (AMD EPYC).", "Our DFT code, DD-RSH-CAM single point (8 atoms, 75 k-points): 2.2 min on 16 vCPUs (Intel Xeon).", "Our DFT code, DD-RSH-CAM's screened stand-in single point with band energies (8 atoms, 75 k-points, bands at 2 k-points): 3.2 min on 16 vCPUs (AMD EPYC).", "Our DFT code, r²SCAN single point, 2 runs (8 atoms): 10 s (48 k-points) and 22 s (200 k-points) on 4 vCPUs.", "Our DFT code, r²SCAN single point with band energies, 3 runs (8 atoms, 96 k-points): from 16 s (bands at 17 k-points) to 44 s (bands at 180 k-points) on 4 vCPUs, summing to 96 s.", "Our DFT code, HSE06 single point with band energies (8 atoms, 75 k-points, bands at 2 k-points): 2.4 min on 16 vCPUs (AMD EPYC).", "Our DFT code, HSE06 single point (8 atoms, 75 k-points): 1.8 min on 16 vCPUs (AMD EPYC).", "Our DFT code, r²SCAN single point with band energies (8 atoms, 100 k-points, bands at 4 k-points): 16 s on 4 vCPUs (AMD EPYC).", "Our DFT code, r²SCAN DFPT Γ-point phonons, permittivity and Born charges with their ground state (8 atoms, 96 k-points, 648-point k-mesh for the density and further k-points of its own for the field's response): 3.2 min on 16 vCPUs (AMD EPYC).", "pydefect, finite-size charge corrections, 26 runs: 2 to 3 s each on 4 vCPUs, summing to 55 s.", "Its runs, timed or not, include those on the perfect crystal, and the semilocal search for the defect's structures."]}}